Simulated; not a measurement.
{"formula": "K4V(CN)6", "space_group": "P2_1/c", "property": "Bader charges", "method": {"name": "r²SCAN, with Bader's analysis of the density", "program": "our DFT code", "known_error": "In our tests on over 100 crystals, our DFT code's and VASP's mean charges of an element differed by 0.01 e in the median, and by about 0.3 e at most, in perchlorates, where our DFT code's match a calculation with all the electrons."}, "notes": ["Sites are numbered by element in the order of the structure's list, and are given only where an element's atoms differ by 0.05 e or more.", "A Bader charge is not an oxidation state: in a salt it's usually smaller, and in an alloy it also counts how the atoms share the space.", "Our own script averages the atoms' charges, and gives any maximum of the density on a bond between two like atoms of a non-metal or metalloid to those atoms.", "The remaining notes are on the crystal's structure and ground state.", "r²SCAN can choose the wrong magnetic order, or give one to a crystal that really has none."], "caution": "The crystal's structure or ground state is in some doubt; see the notes after the results.", "structure": {"cell": {"a": 7.475, "b": 21.444, "c": 8.517, "beta": 106.53}, "sites": [["K", "4e", 0.196, 0.2488, 0.1749], ["K", "4e", 0.2243, 0.0487, 0.9325], ["K", "4e", 0.2303, 0.046, 0.4315], ["K", "4e", 0.3022, 0.6387, 0.2018], ["V", "4e", 0.321, 0.6252, 0.7044], ["C", "4e", 0.1323, 0.5942, 0.8329], ["C", "4e", 0.1351, 0.5922, 0.4831], ["C", "4e", 0.171, 0.7108, 0.6663], ["C", "4e", 0.4522, 0.5358, 0.7358], ["C", "4e", 0.4908, 0.1567, 0.9247], ["C", "4e", 0.4932, 0.1562, 0.5706], ["N", "4e", 0.0265, 0.5767, 0.9015], ["N", "4e", 0.032, 0.5721, 0.3635], ["N", "4e", 0.0779, 0.7444, 0.1433], ["N", "4e", 0.3854, 0.1708, 0.9972], ["N", "4e", 0.3913, 0.1699, 0.4435], ["N", "4e", 0.4785, 0.5138, 0.2488]], "relaxed_in": "r²SCAN", "starting_structure": "a calculated one from the Materials Cloud three-dimensional crystals database, as copied in the data set Massive Atomic Diversity"}, "values": {"mean_charges_e": {"K": 0.88, "V": 1.62, "C": 0.67, "N": -1.53}, "charges_of_unlike_sites_e": {"C1": 0.67, "C2": 0.68, "C3": 0.71, "C4": 0.65, "C5": 0.66, "C6": 0.66}, "mean_basin_volumes_Å3": {"K": 21.5, "V": 9.1, "C": 13.6, "N": 23.9}}, "ground_state": {"method": "r²SCAN", "program": "our DFT code", "energy_above_hull_meV_per_atom": 122, "magnetic_order": "ferrimagnetic", "kind_of_order_is_decided_in_this_method": false}, "notes_on_the_results": {"notes": ["The basins leave out 2% of the cell, where the density is under 0.001 electrons per bohr³.", "The remaining notes are on the crystal's structure and ground state.", "The magnetic order is undecided, since the lowest states are too close to rank with confidence.", "The gap depends on the order: in r²SCAN and on the same k-points, another state, with opposed spins and no net moment, has a gap that is 0.18 eV wider.", "Without a U, the gap in r²SCAN of a compound with moments on an open d shell can be several times too narrow."]}, "run_times": {"this_property": ["Our DFT code, r²SCAN single point with Bader charges (68 atoms, 32 k-points, spin-polarised): 12 min on 16 vCPUs (Intel Xeon)."]}}